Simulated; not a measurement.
{"material": "Ga(010) on TaSi₂(10−11) (C40 structure)", "family": "metal films on silicides and a germanide", "design": {"metal": "Ga(010)", "substrate": "TaSi2(10-11)"}, "interface": "Ga(010) on TaSi₂(10−11) (C40 structure)", "metal_structure": "α-gallium", "model": "A clean film on a clean face, at 0 K. It is strained to a common cell with at least six of its atoms to a layer, and never to a smaller one or a multiple of that, even where the two lattices match, so it usually meets the face at many different sites. The work of adhesion is the work to part them, or twice the metal's surface energy if that is less. The contact angle follows from it by the Young–Dupré equation.", "method": "r²SCAN+rVV10 with PAW at 450 eV, in the DFT code. The learned potential PET-MAD searched for the face's reconstruction and the film's placing, and DFT relaxed the lowest that it found, with the ceramic's lower half held and the film's outer layers rigid. There is no dipole correction. Each material's crystal and surface energy, and an insulator's band edges, were calculated once beforehand, and aren't among this design's timed runs.", "check_against_measurements": {"summary": "No measurement of wetting was found for these crystals, so the values are unchecked. On insulating oxides and halides, the same method's changes were 0.73 J/m² off, against 0.84 for predicting none.", "properties": {}}, "known_limit": "The work to part is the strained film's, while the metal's surface energy is the unstrained one. The contact angle, the cap on the work of adhesion and any interface energy therefore mix the two, and may be biased where the strain changes the film's area by over 5%, as it does in this cell. The size of that bias wasn't calculated.", "caution": "Some of these results are doubtful; see the notes after them.", "work_of_adhesion_J_per_m2": 2.32, "work_to_part_J_per_m2": 2.32, "work_to_part_before_sides_relax_J_per_m2": 2.72, "work_to_part_by_PET_MAD_J_per_m2": 2.15, "given_back_as_sides_relax_J_per_m2": {"film": 0.31, "ceramic": 0.09}, "contact_angle_degrees": 41, "metal_surface_energy_J_per_m2": 1.32, "ceramic_surface_energy_mean_of_both_faces_J_per_m2": 2.44, "first_layer_above_highest_ceramic_atom_angstrom": 1.34, "first_layer_to_nearest_ceramic_atom": {"Ga–Si": {"least_angstrom": 2.4, "mean_angstrom": 2.66, "film_atoms": 14, "film_atoms_near_the_least": 10, "near_means_within_angstrom": 0.35}, "Ga–Ta": {"least_angstrom": 2.65, "mean_angstrom": 2.79, "film_atoms": 14, "film_atoms_near_the_least": 14, "near_means_within_angstrom": 0.35}}, "in_the_top_angstrom_of_a_cell_of_the_bare_face": "2 Si and 1 Ta", "area_angstrom2": 147.7, "film_principal_strains": [0.0545, -0.0011], "angle_as_laid_between_film_shortest_in_plane_bond_and_face_shortest_repeat_degrees": 18.8, "k_mesh": [3, 2, 1], "crystals": ["TaSi₂ is indexed in P6422, with a = 4.767 Å, c = 6.556 Å, as DFT relaxed it. It started from the Crystallography Open Database's entry 1532207, which PET-MAD relaxed first.", "Ga is indexed in Cmce, with a = 4.461 Å, b = 7.564 Å, c = 4.491 Å, as DFT relaxed it."], "structure_relaxed_by_PET_MAD": {"cell_angstrom": [[-9.507, 4.556, 0.0], [-3.901, -13.668, 0.0], [0.0, 0.0, 31.327]], "elements": ["Si", "Si", "Si", "Si", "Si", "Si", "Si", "Si", "Si", "Si", "Si", "Si", "Si", "Si", "Si", "Si", "Ta", "Ta", "Ta", "Ta", "Ta", "Ta", "Ta", "Ta", "Ta", "Ta", "Ta", "Ta", "Si", "Si", "Si", "Si", "Si", "Si", "Si", "Si", "Si", "Si", "Si", "Si", "Si", "Si", "Si", "Si", "Si", "Si", "Si", "Si", "Si", "Si", "Si", "Si", "Ta", "Ta", "Ta", "Ta", "Ta", "Ta", "Ta", "Ta", "Ta", "Ta", "Ta", "Ta", "Si", "Si", "Si", "Si", "Si", "Si", "Si", "Si", "Si", "Si", "Si", "Si", "Si", "Si", "Si", "Si", "Si", "Si", "Si", "Si", "Si", "Si", "Si", "Si", "Ta", "Ta", "Ta", "Ta", "Ta", "Ta", "Ta", "Ta", "Ta", "Ta", "Ta", "Ta", "Si", "Si", "Si", "Si", "Si", "Si", "Si", "Si", "Ga", "Ga", "Ga", "Ga", "Ga", "Ga", "Ga", "Ga", "Ga", "Ga", "Ga", "Ga", "Ga", "Ga", "Ga", "Ga", "Ga", "Ga", "Ga", "Ga", "Ga", "Ga", "Ga", "Ga", "Ga", "Ga", "Ga", "Ga", "Ga", "Ga", "Ga", "Ga", "Ga", "Ga", "Ga", "Ga", "Ga", "Ga", "Ga", "Ga", "Ga", "Ga", "Ga", "Ga", "Ga", "Ga", "Ga", "Ga", "Ga", "Ga", "Ga", "Ga", "Ga", "Ga", "Ga", "Ga", "Ga", "Ga", "Ga", "Ga", "Ga", "Ga", "Ga", "Ga", "Ga", "Ga", "Ga", "Ga", "Ga", "Ga", "Ga", "Ga", "Ga", "Ga", "Ga", "Ga", "Ga", "Ga", "Ga", "Ga", "Ga", "Ga", "Ga", "Ga"], "positions_angstrom": [[-6.462, -8.178, 5.619], [-7.864, -3.622, 5.619], [-5.06, -12.734, 5.619], [-9.265, 0.934, 5.619], [-8.398, -9.521, 5.5], [-9.799, -4.965, 5.5], [-3.096, -0.409, 5.5], [-1.694, -4.965, 5.5], [-11.732, -8.515, 6.242], [-3.627, -8.515, 6.242], [-6.43, 0.596, 6.242], [-5.029, -3.959, 6.242], [-9.167, -6.675, 6.922], [-10.568, -2.119, 6.922], [-7.765, -11.23, 6.922], [-2.463, -2.119, 6.922], [-6.786, -5.803, 6.799], [-8.187, -1.247, 6.799], [-5.384, -10.358, 6.799], [-9.589, 3.309, 6.799], [-11.651, -6.047, 7.307], [-3.546, -6.047, 7.307], [-10.25, -10.603, 7.307], [-4.948, -1.491, 7.307], [-7.799, -8.611, 8.021], [-9.201, -4.055, 8.021], [-2.497, 0.501, 8.021], [-10.603, 0.501, 8.021], [-3.916, -12.428, 7.916], [-5.317, -7.872, 7.916], [-8.12, 1.24, 7.916], [-6.719, -3.316, 7.916], [-10.343, -8.169, 8.404], [-11.745, -3.614, 8.404], [-5.041, 0.942, 8.404], [-3.64, -3.614, 8.404], [-3.984, -9.892, 9.058], [-5.385, -5.336, 9.058], [-8.188, 3.775, 9.058], [-6.787, -0.78, 9.058], [-7.812, -6.053, 9.158], [-9.214, -1.497, 9.158], [-6.411, -10.609, 9.158], [-1.108, -1.497, 9.158], [-10.258, -5.642, 9.733], [-2.153, -5.642, 9.733], [-8.856, -10.197, 9.733], [-3.554, -1.086, 9.733], [-6.4, -8.262, 10.234], [-7.801, -3.706, 10.234], [-4.998, -12.818, 10.234], [-9.203, 0.849, 10.234], [-12.037, -7.443, 10.262], [-3.931, -7.443, 10.262], [-6.734, 1.668, 10.262], [-5.333, -2.887, 10.262], [-8.885, -7.721, 10.853], [-10.286, -3.164, 10.84], [-3.575, 1.394, 10.85], [-2.174, -3.164, 10.839], [-6.417, -5.712, 11.435], [-7.814, -1.143, 11.435], [-5.016, -10.272, 11.447], [-9.216, 3.4, 11.451], [-12.031, -4.995, 11.455], [-3.923, -4.994, 11.448], [-10.62, -9.549, 11.471], [-5.322, -0.437, 11.448], [-8.927, -5.227, 11.959], [-10.331, -0.68, 11.952], [-7.521, -9.79, 11.974], [-2.209, -0.685, 11.961], [-10.694, -6.96, 12.572], [-2.594, -6.964, 12.559], [-5.39, 2.14, 12.569], [-3.992, -2.413, 12.54], [-3.6, -12.262, 12.627], [-5.014, -7.701, 12.614], [-7.8, 1.415, 12.616], [-6.411, -3.132, 12.6], [-7.478, -7.305, 13.21], [-8.86, -2.73, 13.196], [-6.056, -11.873, 13.254], [-10.272, 1.8, 13.243], [-3.603, -9.836, 13.799], [-4.991, -5.31, 13.758], [-11.698, -9.88, 13.789], [-6.378, -0.769, 13.774], [-9.276, -9.094, 13.782], [-10.684, -4.499, 13.735], [-3.969, 0.019, 13.717], [-2.585, -4.519, 13.732], [-7.472, -4.776, 14.267], [-8.867, -0.245, 14.257], [-6.105, -9.357, 14.316], [-0.777, -0.262, 14.326], [-11.687, -7.332, 14.938], [-3.614, -7.306, 14.898], [-6.388, 1.7, 14.911], [-5.01, -2.811, 14.857], [-9.244, -6.559, 14.828], [-10.657, -1.987, 14.8], [-7.857, -11.188, 14.832], [-2.58, -2.032, 14.803], [-6.122, -6.866, 15.316], [-7.489, -2.252, 15.404], [-4.676, -11.467, 15.285], [-8.891, 2.176, 15.321], [-14.302, -1.972, 17.405], [-9.324, -3.918, 16.052], [-19.27, -11.058, 17.369], [-15.626, -5.943, 16.957], [-10.201, -6.946, 17.274], [-14.584, -10.688, 16.921], [-19.967, -5.004, 16.285], [-17.395, -4.056, 16.209], [-11.89, -4.823, 16.306], [-16.34, -0.165, 16.864], [-17.484, -9.314, 16.423], [-12.989, -8.738, 16.944], [-16.212, -14.062, 16.414], [-12.141, -13.551, 16.848], [-11.906, -2.833, 18.017], [-8.319, -2.395, 18.209], [-15.819, -12.277, 18.363], [-12.833, -6.532, 18.167], [-17.032, -2.287, 18.165], [-11.908, -11.063, 17.97], [-17.614, -6.777, 18.297], [-14.266, -4.334, 18.357], [-9.637, -4.725, 18.387], [-14.34, 0.459, 18.361], [-15.522, -8.499, 18.142], [-18.615, -4.462, 18.495], [-14.207, -14.388, 18.19], [-19.406, -8.551, 18.121], [-15.186, -4.458, 20.621], [-10.554, -4.458, 20.621], [-15.43, 0.098, 20.621], [-14.942, -9.014, 20.621], [-10.311, -9.014, 20.621], [-14.699, -13.57, 20.621], [-19.574, -9.014, 20.621], [-16.836, -2.18, 20.621], [-12.204, -2.18, 20.621], [-20.98, -11.292, 20.621], [-16.592, -6.736, 20.621], [-11.961, -6.736, 20.621], [-16.349, -11.292, 20.621], [-11.717, -11.292, 20.621], [-12.87, -4.458, 22.045], [-17.746, 0.098, 22.045], [-13.114, 0.098, 22.045], [-12.626, -9.014, 22.045], [-17.502, -4.458, 22.045], [-12.383, -13.57, 22.045], [-17.258, -9.014, 22.045], [-14.52, -2.18, 22.045], [-9.889, -2.18, 22.045], [-18.665, -11.292, 22.045], [-14.277, -6.736, 22.045], [-9.645, -6.736, 22.045], [-14.033, -11.292, 22.045], [-18.908, -6.736, 22.045], [-15.308, -2.18, 24.402], [-10.676, -2.18, 24.402], [-19.452, -11.292, 24.402], [-15.064, -6.736, 24.402], [-10.433, -6.736, 24.402], [-14.82, -11.292, 24.402], [-19.696, -6.736, 24.402], [-16.714, -4.458, 24.402], [-12.083, -4.458, 24.402], [-16.958, 0.098, 24.402], [-16.471, -9.014, 24.402], [-11.839, -9.014, 24.402], [-16.227, -13.57, 24.402], [-11.595, -13.57, 24.402], [-12.992, -2.18, 25.827], [-8.36, -2.18, 25.827], [-17.136, -11.292, 25.827], [-12.748, -6.736, 25.827], [-17.624, -2.18, 25.827], [-12.505, -11.292, 25.827], [-17.38, -6.736, 25.827], [-14.398, -4.458, 25.827], [-9.767, -4.458, 25.827], [-14.642, 0.098, 25.827], [-14.155, -9.014, 25.827], [-19.03, -4.458, 25.827], [-13.911, -13.57, 25.827], [-18.786, -9.014, 25.827]]}, "structure_relaxed_by_DFT": {"cell_angstrom": [[-9.507, 4.556, 0.0], [-3.901, -13.668, 0.0], [0.0, 0.0, 31.327]], "elements": ["Si", "Si", "Si", "Si", "Si", "Si", "Si", "Si", "Si", "Si", "Si", "Si", "Si", "Si", "Si", "Si", "Ta", "Ta", "Ta", "Ta", "Ta", "Ta", "Ta", "Ta", "Ta", "Ta", "Ta", "Ta", "Si", "Si", "Si", "Si", "Si", "Si", "Si", "Si", "Si", "Si", "Si", "Si", "Si", "Si", "Si", "Si", "Si", "Si", "Si", "Si", "Si", "Si", "Si", "Si", "Ta", "Ta", "Ta", "Ta", "Ta", "Ta", "Ta", "Ta", "Ta", "Ta", "Ta", "Ta", "Si", "Si", "Si", "Si", "Si", "Si", "Si", "Si", "Si", "Si", "Si", "Si", "Si", "Si", "Si", "Si", "Si", "Si", "Si", "Si", "Si", "Si", "Si", "Si", "Ta", "Ta", "Ta", "Ta", "Ta", "Ta", "Ta", "Ta", "Ta", "Ta", "Ta", "Ta", "Si", "Si", "Si", "Si", "Si", "Si", "Si", "Si", "Ga", "Ga", "Ga", "Ga", "Ga", "Ga", "Ga", "Ga", "Ga", "Ga", "Ga", "Ga", "Ga", "Ga", "Ga", "Ga", "Ga", "Ga", "Ga", "Ga", "Ga", "Ga", "Ga", "Ga", "Ga", "Ga", "Ga", "Ga", "Ga", "Ga", "Ga", "Ga", "Ga", "Ga", "Ga", "Ga", "Ga", "Ga", "Ga", "Ga", "Ga", "Ga", "Ga", "Ga", "Ga", "Ga", "Ga", "Ga", "Ga", "Ga", "Ga", "Ga", "Ga", "Ga", "Ga", "Ga", "Ga", "Ga", "Ga", "Ga", "Ga", "Ga", "Ga", "Ga", "Ga", "Ga", "Ga", "Ga", "Ga", "Ga", "Ga", "Ga", "Ga", "Ga", "Ga", "Ga", "Ga", "Ga", "Ga", "Ga", "Ga", "Ga", "Ga", "Ga"], "positions_angstrom": [[-6.462, -8.178, 5.619], [-7.864, -3.622, 5.619], [-5.06, -12.734, 5.619], [-9.265, 0.934, 5.619], [-8.398, -9.521, 5.5], [-9.799, -4.965, 5.5], [-3.096, -0.409, 5.5], [-1.694, -4.965, 5.5], [-11.732, -8.515, 6.242], [-3.627, -8.515, 6.242], [-6.43, 0.596, 6.242], [-5.029, -3.959, 6.242], [-9.167, -6.675, 6.922], [-10.568, -2.119, 6.922], [-7.765, -11.23, 6.922], [-2.463, -2.119, 6.922], [-6.786, -5.803, 6.799], [-8.187, -1.247, 6.799], [-5.384, -10.358, 6.799], [-9.589, 3.309, 6.799], [-11.651, -6.047, 7.307], [-3.546, -6.047, 7.307], [-10.25, -10.603, 7.307], [-4.948, -1.491, 7.307], [-7.799, -8.611, 8.021], [-9.201, -4.055, 8.021], [-2.497, 0.501, 8.021], [-10.603, 0.501, 8.021], [-3.916, -12.428, 7.916], [-5.317, -7.872, 7.916], [-8.12, 1.24, 7.916], [-6.719, -3.316, 7.916], [-10.343, -8.169, 8.404], [-11.745, -3.614, 8.404], [-5.041, 0.942, 8.404], [-3.64, -3.614, 8.404], [-3.984, -9.892, 9.058], [-5.385, -5.336, 9.058], [-8.188, 3.775, 9.058], [-6.787, -0.78, 9.058], [-7.812, -6.053, 9.158], [-9.214, -1.497, 9.158], [-6.411, -10.609, 9.158], [-1.108, -1.497, 9.158], [-10.258, -5.642, 9.733], [-2.153, -5.642, 9.733], [-8.856, -10.197, 9.733], [-3.554, -1.086, 9.733], [-6.4, -8.262, 10.234], [-7.801, -3.706, 10.234], [-4.998, -12.818, 10.234], [-9.203, 0.849, 10.234], [-12.037, -7.443, 10.262], [-3.931, -7.443, 10.262], [-6.734, 1.668, 10.262], [-5.333, -2.887, 10.262], [-8.886, -7.714, 10.849], [-10.286, -3.159, 10.848], [-3.576, 1.4, 10.854], [-2.174, -3.157, 10.851], [-6.402, -5.702, 11.456], [-7.806, -1.14, 11.462], [-5.01, -10.264, 11.477], [-9.208, 3.402, 11.482], [-12.017, -4.994, 11.484], [-3.903, -4.994, 11.477], [-10.61, -9.548, 11.481], [-5.307, -0.435, 11.472], [-8.927, -5.225, 11.953], [-10.334, -0.675, 11.949], [-7.516, -9.782, 11.963], [-2.211, -0.672, 11.95], [-10.676, -6.946, 12.587], [-2.574, -6.955, 12.588], [-5.368, 2.159, 12.587], [-3.974, -2.392, 12.558], [-3.589, -12.27, 12.632], [-4.996, -7.703, 12.629], [-7.773, 1.407, 12.639], [-6.394, -3.135, 12.625], [-7.472, -7.29, 13.214], [-8.864, -2.728, 13.224], [-6.049, -11.855, 13.293], [-10.262, 1.805, 13.285], [-3.587, -9.838, 13.859], [-4.981, -5.32, 13.776], [-11.671, -9.893, 13.824], [-6.354, -0.788, 13.791], [-9.237, -9.08, 13.791], [-10.653, -4.501, 13.772], [-3.938, 0.04, 13.734], [-2.563, -4.518, 13.77], [-7.47, -4.776, 14.271], [-8.85, -0.244, 14.255], [-6.092, -9.349, 14.305], [-0.75, -0.258, 14.322], [-11.68, -7.342, 14.945], [-3.587, -7.328, 14.938], [-6.352, 1.664, 14.935], [-4.989, -2.858, 14.884], [-9.235, -6.574, 14.891], [-10.63, -1.983, 14.896], [-7.857, -11.162, 14.905], [-2.583, -1.991, 14.84], [-6.104, -6.865, 15.324], [-7.488, -2.238, 15.416], [-4.696, -11.467, 15.322], [-8.878, 2.16, 15.347], [-14.37, -2.031, 17.481], [-9.32, -3.839, 16.136], [-19.282, -11.092, 17.399], [-15.714, -5.968, 16.937], [-10.283, -6.954, 17.316], [-14.593, -10.658, 16.917], [-19.925, -5.006, 16.28], [-17.385, -3.97, 16.208], [-11.796, -4.868, 16.372], [-16.193, -0.133, 16.796], [-17.556, -9.385, 16.439], [-12.992, -8.734, 16.941], [-16.382, -14.081, 16.476], [-12.108, -13.53, 16.827], [-11.903, -2.79, 17.937], [-8.322, -2.411, 18.218], [-15.713, -12.323, 18.347], [-12.84, -6.551, 18.19], [-17.098, -2.24, 18.163], [-11.84, -11.026, 17.956], [-17.69, -6.782, 18.303], [-14.271, -4.416, 18.312], [-9.375, -4.848, 18.465], [-14.258, 0.483, 18.395], [-15.589, -8.478, 18.106], [-18.645, -4.462, 18.471], [-14.175, -14.4, 18.163], [-19.434, -8.562, 18.102], [-15.18, -4.464, 20.613], [-10.548, -4.464, 20.613], [-15.424, 0.092, 20.613], [-14.936, -9.02, 20.613], [-10.305, -9.02, 20.613], [-14.693, -13.576, 20.613], [-19.568, -9.02, 20.613], [-16.83, -2.186, 20.613], [-12.198, -2.186, 20.613], [-20.974, -11.298, 20.613], [-16.586, -6.742, 20.613], [-11.955, -6.742, 20.613], [-16.343, -11.298, 20.613], [-11.711, -11.298, 20.613], [-12.864, -4.464, 22.038], [-17.74, 0.092, 22.038], [-13.108, 0.092, 22.038], [-12.62, -9.02, 22.038], [-17.496, -4.464, 22.038], [-12.377, -13.576, 22.038], [-17.252, -9.02, 22.038], [-14.514, -2.186, 22.038], [-9.883, -2.186, 22.038], [-18.659, -11.298, 22.038], [-14.271, -6.742, 22.038], [-9.639, -6.742, 22.038], [-14.027, -11.298, 22.038], [-18.902, -6.742, 22.038], [-15.302, -2.186, 24.395], [-10.67, -2.186, 24.395], [-19.446, -11.298, 24.395], [-15.058, -6.742, 24.395], [-10.427, -6.742, 24.395], [-14.814, -11.298, 24.395], [-19.69, -6.742, 24.395], [-16.708, -4.464, 24.395], [-12.077, -4.464, 24.395], [-16.952, 0.092, 24.395], [-16.465, -9.02, 24.395], [-11.833, -9.02, 24.395], [-16.221, -13.576, 24.395], [-11.589, -13.576, 24.395], [-12.986, -2.186, 25.82], [-8.354, -2.186, 25.82], [-17.13, -11.298, 25.82], [-12.742, -6.742, 25.82], [-17.618, -2.186, 25.82], [-12.499, -11.298, 25.82], [-17.374, -6.742, 25.82], [-14.392, -4.464, 25.82], [-9.761, -4.464, 25.82], [-14.636, 0.092, 25.82], [-14.149, -9.02, 25.82], [-19.024, -4.464, 25.82], [-13.905, -13.576, 25.82], [-18.78, -9.02, 25.82]]}, "notes_on_the_results": {"warnings": ["The first layer's atoms have moved sideways against one another by 1.0 Å in rms, so that layer has turned or rearranged under the rest of the film, and the results are for that structure. In PET-MAD this placing takes 2.15 J/m² to part, against a median of 2.12 for all 16.", "Ga(010) is a costly face of α-Ga (1.32 J/m², against 0.75 for (100) by the same method), so it overstates how strongly gallium can hold."]}, "run_times": ["search of a film's placings with PET-MAD (192 atoms): 428 s on 16 vCPUs (AMD EPYC).", "r²SCAN+rVV10 relaxation of a slab (192 atoms): 230 s on 60 vCPUs (AMD EPYC).", "r²SCAN+rVV10 relaxation of a slab, 5 runs (84 to 108 atoms): 90 to 1,803 s each on 16 vCPUs (AMD EPYC, Intel Xeon)."]}